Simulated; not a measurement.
{"formula": "Mn4Al13Si4", "space_group": "F-43m", "property": "phonon-limited electrical resistivity", "method": {"name": "An attempt at harmonic phonons and their coupling to each spin's electrons by linear response in PBEsol, without spin–orbit coupling, and then at the Boltzmann equation with the spins held as they came out, whose result our own script scales to the converged plasma energies", "program": "dft"}, "notes": ["Magnons and disorder of the spins are left out. They add to the resistivity and mix the two spins' currents, the more so the nearer the ordering temperature is, which isn't calculated here.", "These numbers are for spins that are held in order, which can itself make directions differ. If the real crystal orders only below 300 K, or not at all, then at 300 K its current isn't polarised, and any disordered moments may scatter more than the phonons do.", "It's in PBEsol since we don't run r²SCAN's linear response on magnets.", "The remaining notes are on the crystal's structure and ground state.", "r²SCAN can give a metal moments that are too large, or that the real one lacks, and can choose the wrong order."], "caution": "Some of these results are doubtful; see the notes after them.", "values": {"resistivity_300K_microohm_cm": null}, "structure": {"cell": {"a": 10.761}, "sites": [["Mn", "16e", 0.343, 0.343, 0.343], ["Al", "4a", 0, 0, 0], ["Al", "24f", 0.3058, 0, 0], ["Al", "24g", 0.5605, 0.25, 0.25], ["Si", "16e", 0.1289, 0.1289, 0.1289]], "relaxed_in": "r²SCAN", "starting_structure": "a guess, made by putting other elements into another crystal's structure, and relaxing or resizing it with learned potentials"}, "ground_state": {"method": "r²SCAN", "program": "dft", "energy_above_hull_meV_per_atom": 48, "magnetic_order": "ferrimagnetic", "kind_of_order_is_decided_in_this_method": false}, "notes_on_the_results": {"notes": ["No value is given. PBEsol loses or turns 90% of its moments, so the response would be of another state than the ground state's. Either state may be the real one.", "Its moments change by 100% with the smearing and k-points of the linear response, so they are too fragile for it. Its Fermi surface has features that are too fine for the mesh. The run's numbers follow all the same. They may be far off.", "The DFT code relaxed the crystal again in PBEsol, starting from the ground state's magnetic order, where its volume is 1.2% smaller. The moments within its atoms' spheres are 74% below the ground state's, and its net moment is 1.26 μB per formula unit, against the ground state's 1.58. Linear response gave its harmonic phonons and their coupling to each spin's electrons, on a mesh that stands for a supercell 15 Å wide.", "With the spins held as they came out, the Boltzmann equation gives a perfect crystal 225 μΩ cm from phonons at 300 K. The mean free path, weighted by the current, comes out at 2.68 nm, far over the 0.823 that λ_tr and the carriers' speeds give, so it isn't among the values. A few carriers with next to nowhere to scatter to probably swamp its mean, and may make the resistivity too low. The main carriers' path is so short that a real crystal's resistivity would begin to saturate.", "Carriers, in PBEsol: those of each spin have a plasma energy of 1.10 eV and 0.42 states per eV per atom, with λ = 0.64 and λ_tr = 0.69. λ_tr counts each collision by how much it turns the current.", "The two spins conduct alike along every direction, so the current isn't polarised.", "By Drude's formula, the resistivity is scaled from the plasma energies on the Fermi surface's mesh to the converged ones. On half as many points along each axis of that mesh, it differs by 11%. For a spin that carries much of the current, the density of states on the mesh for the Fermi surface is 17% above the converged one, so λ is probably about as much too high. The phonons' own mesh wasn't refined.", "The remaining notes are on the crystal's structure and ground state.", "The magnetic order is undecided, since the lowest states are too close to rank with confidence.", "In its magnetic order, a distortion strains the crystal by up to 0.3% and shifts atoms by up to 0.03 Å, which is averaged out in the structure that is given."], "on_the_method": {"known_error": "It leaves out magnons and disorder of the spins, and in our tests it gave 0.24 to 0.79 times the measured resistivities of seven magnets that are ordered at 300 K, and Fe's current a polarisation of 21%, against 77% measured in a film (arXiv:2412.20531). Those runs had passed the checks that this one failed."}}, "run_times": {"this_property": ["PBEsol single point, 2 runs (21 atoms, spin-polarised): 15 s (3×3×3 k-mesh) and 42 s (7×7×7 k-mesh) on 4 vCPUs (Intel Xeon).", "PBEsol relaxation (21 atoms, 5×5×5 k-mesh, spin-polarised, 7 steps): 21 s on 16 vCPUs (Intel Xeon).", "PBEsol DFPT electron–phonon coupling with its ground state and Boltzmann resistivity (21 atoms, 4×4×4 k-mesh, 2×2×2 q-mesh, 12×12×12 fine k- and q-mesh, spin-polarised): 12 h on 60 vCPUs (Intel Xeon).", "Together these used 723 vCPU-hours."]}}